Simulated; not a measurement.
{"formula": "NaAgCu2Cl4", "space_group": "I-42m", "property": "Bader charges", "method": {"name": "r²SCAN, with Bader's analysis of the density", "program": "our DFT code", "known_error": "In our tests on over 100 crystals, our DFT code's and VASP's mean charges of an element differed by 0.01 e in the median, and by about 0.3 e at most, in perchlorates, where our DFT code's match a calculation with all the electrons."}, "notes": ["A Bader charge is not an oxidation state: in a salt it's usually smaller, and in an alloy it also counts how the atoms share the space.", "Our own script averages the atoms' charges, and gives any maximum of the density on a bond between two like atoms of a non-metal or metalloid to those atoms.", "The remaining notes are on the crystal's structure and ground state.", "r²SCAN binds monovalent Cu in halides too weakly against divalent Cu and the metal, by 0.3 to 0.5 eV for each Cu atom in our tests against measurement. So it makes the real CuCl, CuBr and CuI unstable, and halides with less Cu too stable.", "r²SCAN puts Cu's and Ag's filled d levels too high, so such a compound's gap is typically 1 to 2 eV too narrow, and can close."], "values": {"mean_charges_e": {"Na": 0.88, "Ag": 0.56, "Cu": 0.65, "Cl": -0.68}, "mean_basin_volumes_Å3": {"Na": 10.1, "Ag": 24.9, "Cu": 15.4, "Cl": 29.7}}, "structure": {"cell": {"a": 5.567, "c": 11.91}, "sites": [["Na", "2a", 0, 0, 0], ["Ag", "2b", 0, 0, 0.5], ["Cu", "4d", 0, 0.5, 0.25], ["Cl", "8i", 0.245, 0.245, 0.355]], "relaxed_in": "r²SCAN", "starting_structure": "a calculated one from the Alexandria database"}, "ground_state": {"method": "r²SCAN", "program": "our DFT code", "energy_above_hull_meV_per_atom": 76, "magnetic_order": "none"}, "run_times": {"this_property": ["Our DFT code, r²SCAN single point with Bader charges (8 atoms, 200 k-points): 7 s on 4 vCPUs (AMD EPYC)."]}}